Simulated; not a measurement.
{"formula": "Nb4Ni4Si7", "space_group": "I4/mmm", "property": "phonon spectrum", "method": {"name": "harmonic phonons by finite displacements in r²SCAN", "program": "The DFT code for the forces and phonopy 4.13 for the interpolation, with our own scripts for the force constants and sums", "known_error": "In our tests on crystals that r²SCAN makes metals without moments, the entropy at 298 K was typically 2% from the measured one and at worst 13% too low (13 crystals), the highest optical frequency at Γ, without any longitudinal shift, typically 4% and at worst 14% (14), and the zone's boundary wasn't tested."}, "notes": ["The force constants are from frozen waves at 4 distinct wavevectors, on a superlattice that is at least 9 Å across. One 10.5 Å across wasn't run, since it might have passed our limits on one calculation's memory, time or number of runs.", "The electrons are smeared by 0.15 eV, which weakens any anomaly that comes from the Fermi surface.", "On a superlattice under 10 Å across the displacements may be off by 5% or more, since it has few of the long waves on which they rest.", "The sums over the modes are given whether or not the crystal survives to each temperature, and leave out anharmonicity, thermal expansion and the electrons' part.", "The k-points can move a metal's low modes far: in our tests a denser mesh raised one by half in one metal, and made a large imaginary one real in another.", "An instability that the Fermi surface causes between the calculated wavevectors could be missed, as could a weak one to a uniform strain.", "The Debye temperature is that of a Debye spectrum with the same mean frequency, and can lie far from the usual one, which rests on the sound waves.", "The dispersion's lines are in the reciprocal axes of the conventional cell, and run from Γ up to the wave that doubles the primitive cell. A point with * is interpolated, which is least sure for the lowest branches, and can make a real mode imaginary. On a superlattice under 10 Å across, a low mode with * can be off by half or more, as one was in our test of HfVGe.", "Wavevectors q are in the reciprocal axes of the conventional cell. After ≡ comes the shortest equivalent one."], "structure": {"cell": {"a": 12.552, "c": 4.98}, "sites": [["Nb", "8h", 0.3649, 0.3649, 0], ["Nb", "8i", 0.1918, 0, 0], ["Ni", "16k", 0.148, 0.648, 0.25], ["Si", "4e", 0, 0, 0.2505], ["Si", "8h", 0.2084, 0.2084, 0], ["Si", "8i", 0.4068, 0, 0], ["Si", "8j", 0.2075, 0.5, 0]], "relaxed_in": "r²SCAN", "starting_structure": "a calculated one from the Materials Project"}, "values": {"has_imaginary_modes": false, "highest_frequency_cm-1": 466, "optical_frequencies_at_gamma_cm-1": [125, 126, 127, 127, 127, 132, 134, 134, 146, 146, 148, 152, 153, 154, 154, 160, 161, 169, 169, 169, 174, 177, 177, 184, 184, 187, 191, 193, 193, 194, 195, 197, 197, 198, 203, 204, 204, 205, 217, 221, 232, 232, 234, 238, 253, 257, 274, 274, 283, 285, 300, 300, 303, 305, 309, 309, 311, 311, 318, 321, 325, 332, 332, 333, 340, 340, 340, 341, 344, 344, 355, 355, 371, 371, 384, 384, 400, 401, 401, 405, 428, 438, 440, 448, 448, 455, 466], "frequencies_at_zone_boundary_cm-1": {"q = (1/2, 1/2, 0)": [66, 74, 76, 83, 124, 129, 132, 134, 134, 136, 144, 144, 146, 146, 149, 157, 157, 158, 158, 164, 170, 171, 172, 173, 173, 177, 183, 184, 184, 185, 186, 191, 193, 194, 194, 196, 198, 198, 200, 201, 207, 210, 219, 232, 237, 239, 239, 249, 254, 265, 275, 278, 285, 295, 304, 306, 308, 310, 312, 312, 316, 318, 323, 323, 323, 333, 334, 339, 339, 340, 341, 344, 350, 352, 359, 369, 372, 379, 384, 401, 402, 402, 404, 433, 436, 442, 446, 447, 455, 465], "q = (0, 0, 1) ≡ (1, 0, 0)": [92, 92, 96, 105, 107, 107, 108, 113, 133, 143, 145, 145, 154, 162, 162, 164, 164, 164, 170, 170, 170, 170, 171, 173, 177, 181, 181, 181, 181, 187, 187, 188, 188, 189, 191, 191, 192, 193, 204, 208, 212, 213, 213, 219, 236, 237, 237, 240, 257, 274, 276, 276, 291, 296, 296, 306, 306, 308, 308, 310, 310, 314, 318, 318, 337, 339, 339, 340, 340, 344, 344, 345, 348, 348, 360, 369, 369, 377, 377, 401, 402, 405, 405, 436, 436, 438, 440, 450, 452, 464], "q = (1/2, 0, 1/2)": [120, 120, 126, 128, 141, 144, 147, 149, 153, 153, 153, 154, 156, 161, 161, 163, 164, 165, 166, 167, 169, 171, 172, 176, 178, 179, 181, 181, 185, 187, 187, 188, 191, 194, 195, 196, 196, 201, 203, 204, 217, 217, 226, 230, 233, 234, 238, 239, 249, 255, 260, 262, 282, 283, 283, 300, 308, 310, 310, 313, 317, 324, 324, 325, 328, 331, 336, 336, 343, 348, 352, 353, 353, 357, 357, 358, 365, 370, 376, 376, 398, 399, 400, 400, 434, 437, 439, 440, 457, 457]}, "dispersion_cm-1": {"(ζ, 0, 0)": {"ζ = 0": [0, 0, 0, 125, 126, 127, 127, 127, 132, 134, 134, 146, 146, 148, 152, 153, 154, 154, 160, 161, 169, 169, 169, 174, 177, 177, 184, 184, 187, 191, 193, 193, 194, 195, 197, 197, 198, 203, 204, 204, 205, 217, 221, 232, 232, 234, 238, 253, 257, 274, 274, 283, 285, 300, 300, 303, 305, 309, 309, 311, 311, 318, 321, 325, 332, 332, 333, 340, 340, 340, 341, 344, 344, 355, 355, 371, 371, 384, 384, 400, 401, 401, 405, 428, 438, 440, 448, 448, 455, 466], "ζ = 1/2*": [51, 58, 94, 102, 113, 116, 119, 127, 133, 142, 142, 145, 147, 150, 154, 159, 159, 163, 163, 165, 171, 172, 172, 175, 178, 179, 179, 181, 183, 187, 188, 190, 191, 192, 194, 196, 196, 198, 200, 203, 207, 215, 219, 232, 234, 235, 237, 249, 255, 270, 275, 277, 285, 298, 300, 306, 307, 309, 309, 309, 316, 318, 320, 322, 328, 335, 335, 338, 339, 343, 343, 345, 346, 353, 358, 370, 370, 380, 381, 401, 402, 403, 404, 431, 437, 440, 444, 449, 455, 465], "ζ = 1": [92, 92, 96, 105, 107, 107, 108, 113, 133, 143, 145, 145, 154, 162, 162, 164, 164, 164, 170, 170, 170, 170, 171, 173, 177, 181, 181, 181, 181, 187, 187, 188, 188, 189, 191, 191, 192, 193, 204, 208, 212, 213, 213, 219, 236, 237, 237, 240, 257, 274, 276, 276, 291, 296, 296, 306, 306, 308, 308, 310, 310, 314, 318, 318, 337, 339, 339, 340, 340, 344, 344, 345, 348, 348, 360, 369, 369, 377, 377, 401, 402, 405, 405, 436, 436, 438, 440, 450, 452, 464]}, "(ζ, ζ, 0)": {"ζ = 0": [0, 0, 0, 125, 126, 127, 127, 127, 132, 134, 134, 146, 146, 148, 152, 153, 154, 154, 160, 161, 169, 169, 169, 174, 177, 177, 184, 184, 187, 191, 193, 193, 194, 195, 197, 197, 198, 203, 204, 204, 205, 217, 221, 232, 232, 234, 238, 253, 257, 274, 274, 283, 285, 300, 300, 303, 305, 309, 309, 311, 311, 318, 321, 325, 332, 332, 333, 340, 340, 340, 341, 344, 344, 355, 355, 371, 371, 384, 384, 400, 401, 401, 405, 428, 438, 440, 448, 448, 455, 466], "ζ = 1/4*": [36, 40, 70, 103, 111, 129, 129, 132, 134, 135, 141, 146, 150, 151, 152, 154, 157, 158, 161, 164, 167, 171, 171, 172, 174, 177, 182, 182, 184, 189, 192, 193, 193, 193, 195, 197, 198, 201, 202, 203, 206, 215, 220, 232, 235, 235, 238, 253, 254, 270, 274, 279, 284, 296, 305, 308, 308, 309, 309, 312, 313, 317, 319, 324, 330, 332, 335, 336, 340, 341, 343, 344, 346, 354, 357, 370, 371, 381, 384, 401, 401, 403, 403, 430, 437, 441, 447, 448, 455, 465], "ζ = 1/2": [66, 74, 76, 83, 124, 129, 132, 134, 134, 136, 144, 144, 146, 146, 149, 157, 157, 158, 158, 164, 170, 171, 172, 173, 173, 177, 183, 184, 184, 185, 186, 191, 193, 194, 194, 196, 198, 198, 200, 201, 207, 210, 219, 232, 237, 239, 239, 249, 254, 265, 275, 278, 285, 295, 304, 306, 308, 310, 312, 312, 316, 318, 323, 323, 323, 333, 334, 339, 339, 340, 341, 344, 350, 352, 359, 369, 372, 379, 384, 401, 402, 402, 404, 433, 436, 442, 446, 447, 455, 465]}, "(0, 0, ζ)": {"ζ = 0": [0, 0, 0, 125, 126, 127, 127, 127, 132, 134, 134, 146, 146, 148, 152, 153, 154, 154, 160, 161, 169, 169, 169, 174, 177, 177, 184, 184, 187, 191, 193, 193, 194, 195, 197, 197, 198, 203, 204, 204, 205, 217, 221, 232, 232, 234, 238, 253, 257, 274, 274, 283, 285, 300, 300, 303, 305, 309, 309, 311, 311, 318, 321, 325, 332, 332, 333, 340, 340, 340, 341, 344, 344, 355, 355, 371, 371, 384, 384, 400, 401, 401, 405, 428, 438, 440, 448, 448, 455, 466], "ζ = 1/2*": [111, 111, 137, 139, 139, 142, 147, 151, 151, 151, 153, 156, 157, 157, 163, 163, 164, 164, 167, 167, 171, 173, 173, 174, 175, 175, 180, 184, 185, 185, 188, 192, 192, 192, 192, 193, 198, 198, 202, 208, 216, 216, 220, 232, 232, 233, 242, 248, 250, 250, 258, 261, 282, 282, 290, 300, 300, 307, 312, 313, 313, 324, 324, 325, 328, 337, 337, 337, 343, 348, 351, 351, 354, 357, 357, 358, 364, 370, 376, 376, 399, 399, 399, 400, 432, 439, 439, 440, 455, 458], "ζ = 1": [92, 92, 96, 105, 107, 107, 108, 113, 133, 143, 145, 145, 154, 162, 162, 164, 164, 164, 170, 170, 170, 170, 171, 173, 177, 181, 181, 181, 181, 187, 187, 188, 188, 189, 191, 191, 192, 193, 204, 208, 212, 213, 213, 219, 236, 237, 237, 240, 257, 274, 276, 276, 291, 296, 296, 306, 306, 308, 308, 310, 310, 314, 318, 318, 337, 339, 339, 340, 340, 344, 344, 345, 348, 348, 360, 369, 369, 377, 377, 401, 402, 405, 405, 436, 436, 438, 440, 450, 452, 464]}}, "density_of_states": {"bin_width_cm-1": 25, "percent_of_modes": [0, 0, 1, 1, 2, 8, 14, 16, 6, 5, 4, 4, 10, 9, 5, 4, 3, 5, 2]}, "mean_frequency_cm-1": 256, "mean_frequency_by_element_cm-1": {"Nb": 188, "Ni": 214, "Si": 319}, "debye_temperature_of_the_mean_frequency_K": 491, "widest_gap_cm-1": 0, "zero_point_energy_meV_per_atom": 47.6, "vibrational_free_energy_meV_per_atom": {"50 K": 48, "100 K": 46, "200 K": 35, "298 K": 16, "600 K": -85, "1000 K": -277}, "vibrational_entropy_J_per_K_mol_atoms": {"50 K": 0.8, "100 K": 5.1, "200 K": 15.2, "298 K": 23.4, "600 K": 39.5, "1000 K": 52.0}, "isochoric_heat_capacity_J_per_K_mol_atoms": {"50 K": 2.7, "100 K": 10.2, "200 K": 18.7, "298 K": 21.7, "600 K": 24.1, "1000 K": 24.6}, "isochoric_specific_heat_at_298_K_J_per_g_K": 0.406, "mean_on_site_force_constant_N_per_m": {"Nb": 211, "Ni": 179, "Si": 182}, "rms_displacement_along_one_axis_at_298_K_Å": {"Nb": 0.056, "Ni": 0.065, "Si": 0.066}, "rms_displacement_along_one_axis_at_0_K_Å": {"Nb": 0.033, "Ni": 0.039, "Si": 0.046}, "rms_displacement_by_axis_at_298_K_Å": {"Nb": {"c": 0.057, "perpendicular to c": 0.055}, "Ni": {"c": 0.058, "perpendicular to c": 0.068}, "Si": {"c": 0.075, "perpendicular to c": 0.062}}}, "ground_state": {"method": "r²SCAN", "program": "dft", "energy_above_hull_meV_per_atom": 0, "magnetic_order": "none"}, "notes_on_the_results": {"notes": ["The zone's boundary is listed only where a wave doubles the cell. The softest mode there has 60% of its kinetic energy on Nb, 20% on Ni and 20% on Si, and moves the atoms mostly along c.", "The spectrum has no gap wider than 6 cm⁻¹."]}, "run_times": {"this_property": ["r²SCAN single point, 66 runs: from 48 s (30 atoms, 256 k-points) to 5.7 min (60 atoms, 128 k-points) on 16 vCPUs, summing to 2.6 h.", "phonopy, phonon spectrum and thermal properties from given force constants (30 atoms): 3 s on 4 vCPUs (Intel Xeon).", "phonopy, phonon density of states from given force constants (30 atoms): 2 s on 4 vCPUs (Intel Xeon).", "phonopy, phonon dispersion from given force constants (30 atoms): 1 s on 4 vCPUs (Intel Xeon).", "Together these used 41 vCPU-hours."]}}